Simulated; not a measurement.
{"formula": "KB6", "space_group": "Pm-3m", "property": "relaxed structure and ground state", "method": {"name": "MS2", "program": "VASP 6.6.1", "in_general": "The crystal is relaxed with density functional theory in VASP, a plane-wave PAW code, using MS2, a meta-GGA functional, with spin. DFT starts from a learned potential's guess (PET-MAD or PET-OMat) where that lies near the starting structure, and from the starting structure too where the guess goes far. A few collinear magnetic orders are tried wherever a moment survives, and the relaxation keeps the starting symmetry unless such an order lowers it. All this is at 0 K, for perfectly ordered crystals, without zero-point energy, spin–orbit coupling, a Hubbard U or long-range dispersion forces. VASP gives the energies, forces and stresses, and our own optimiser moves the atoms and the cell, with the stress corrected for the finite cutoff. In our tests, runs on one structure settled in states up to 0.17 eV per atom apart, and volumes were up to 8% too small."}, "structure": {"cell": {"a": 4.198}, "sites": [["K", "1a", 0, 0, 0], ["B", "6f", 0.1989, 0.5, 0.5]], "relaxed_in": "MS2", "starting_structure": "a calculated one from the Materials Project", "before_relaxation": {"space_group": "Pm-3m", "cell": {"a": 4.212}, "sites": [["K", "1a", 0, 0, 0], ["B", "6f", 0.1989, 0.5, 0.5]]}}, "values": {"volume_Å3_per_atom": 10.57, "density_g_per_cm3": 2.33, "formation_energy_eV_per_atom": -0.042, "band_gap_eV": 0.0, "magnetic_order": "none"}, "notes_on_the_results": {"notes": ["Relaxed KB₆: space group Pm-3m, 7 atoms in the primitive cell, 10.57 Å³ per atom, 2.33 g/cm³", "Neighbours: K has 24 B at 3.08 Å. B has 5 B (1 at 1.67 and 4 at 1.79 Å) and 4 K at 3.08 Å.", "Formation energy: −0.042 eV per atom, from bcc K (space group Im-3m) and α-rhombohedral B (space group R-3m).", "Magnetism: no moments survive from a start with parallel spins.", "Band gap (MS2): none, so it is a metal. The density of states at the Fermi level, averaged over about 0.1 eV, is 0.16 per eV per atom."]}, "run_times": {"this_calculation": ["VASP, MS2 single point, 2 runs (7 atoms): 22 s (54 k-points, spin-polarised, light settings) and 30 s (686 k-points) on 4 vCPUs (AMD EPYC).", "The learned potential PET-OMat, finite-difference Hessian to precondition DFT's relaxation (7 atoms): 13 s on 4 vCPUs (Intel Xeon).", "VASP, MS2 relaxation (7 atoms, 256 k-points, 3 steps): 54 s on 4 vCPUs (AMD EPYC).", "VASP, MS2 single point with band energies (7 atoms, 686 k-points, bands at 78 k-points): 56 s on 4 vCPUs (AMD EPYC).", "Together these used 12 vCPU-minutes."]}}